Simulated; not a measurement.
{"property": "capture of carriers at a defect's level", "host": "α-Al₂O₃", "formula": "Al2O3", "space_group": "R-3c", "defect": "Re on a site of Al", "symbol": "Re_Al", "level": "(-1/-2)", "series": ["Capture at the levels of Re_Al in α-Al₂O₃", "Capture at the (-1/-2) level of Re_Al in α-Al₂O₃, alone and with a neighbouring defect", "Capture at the (-1/-2) level of defects on a site of Al in α-Al₂O₃", "Capture at the (-1/-2) level of Re on a cation's site, in several hosts"], "method": "Every value is calculated by DFT, and not measured, in our plane-wave PAW DFT code. Each is under its method's name: the screened hybrid HSE06; DD-r²SCAN, which is r²SCAN with a share of 1/ε∞ = 0.322 of unscreened exact exchange; the middle-range hybrid HISS; or plain r²SCAN, whose gap is too narrow. The cell has 190 sites, on r²SCAN's lattice, with one mean-value k-point and smooth cutoffs centred on 510 eV (HSE06 and HISS) and 540 eV (DD-r²SCAN and r²SCAN). Each charge's start came from a search of many sites, shapes and spins in r²SCAN and HSE06. HSE06 relaxed those starts. To find two states that a downhill path joins, one charge's structure is then given the other charge and relaxed. Each method relaxed both states at those spins, and followed each along the line through the minima, with closed shells kept unpolarised. Lower electronic states were searched for at both minima's structures, and not at the other points. The points take a looser SCF tolerance than the default, which moved a test's energy by under 0.2 meV. Where the carrier leaves its orbital on the defect, the difference of the two curves is extended as a straight line. Levels have Kumagai and Oba's correction (Phys. Rev. B 89, 195205), and count from that method's own band edges. The ions beyond the cell are added, as a second vibration that a point charge displaces, to the relaxation energies, Huang–Rhys factors, light, barriers and cross-sections. Cross-sections follow Alkauskas, Yan and Van de Walle (Phys. Rev. B 90, 075202), on each method's anharmonic curves. All take HSE06's electron–phonon coupling with the bands within 26 meV of the edge, uncorrected for the cell's charge, and a point charge's Sommerfeld factor at HSE06's harmonic mean mass. That analysis is by our own code. There is no spin–orbit coupling, dispersion term, vibrational entropy or narrowing of the gap by vibrations.", "lab_check": {"result": "This kind missed most of the marks that were set before it was compared with measurements. Only its levels passed. The figures are HSE06's, mostly for Si, Ge and GaN, and no gate oxide or silicon nitride was checked.", "levels": "Passed in HSE06 and DD-r²SCAN, and missed in the other two. 55 of 57 were found, and missed by 0.13 eV on average (10% of the gap), and by up to 0.67. DD-r²SCAN's missed by 0.13, HISS's by 0.18 and r²SCAN's by 0.28. Differences within a host missed by 0.14 eV, which is 90% of their mean size, though those over 0.2 eV had the right sign in 93% of pairs. The only three in oxides (Ga₂O₃ and ZnO) were all about 0.4 eV too shallow (34 to 71% of their depth). HSE06's gaps of GaN and AlN are 8% too narrow, and the other hybrids' 5 to 16% too wide. Oxides' gaps may be further off.", "relaxation_energies": "Missed. 20 were too large by 0.17 eV on average (53% of the measured mean), as an offset and not a factor, and the other hybrids' were larger still. In GaN about 0.07 eV of that comes from how the measured ones are defined. Changes within a host were good to 28%, and those over 0.1 eV had the right sign in 96% of pairs. Ten phonon energies were 37% too low, largely as they leave out the ions beyond the cell.", "light": "Missed. All 16 energies were too low, by 0.45 eV on average (17%; DD-r²SCAN's missed by 12% and HISS's by 11%) and by up to 1.3 in ZnO, though changes over 0.2 eV within a host all had the right sign. Ten widths in GaN were within 11% on average, but their order was unreliable.", "cross_sections": "Missed badly. 30 of 44 got a value. The 16 that release under three times their relaxation energy were off by a median factor of 10, and by up to 10⁵. The other 14 were off by a median factor of about 6,000, and by up to 10¹⁰ or more, nearly all too low, as were all 7 at attractive centres.", "barriers": "Missed. The cross-sections' own had a value for only 11, which missed by 0.02 eV on average, or as much as their size. Of the 16 classical barriers on the curves, 8 were under 0.1 eV, and the rest were 0.12 to 2.3 eV. So a high barrier or a small cross-section here doesn't show that the real capture is slow."}, "known_error": "A random sample, of 69 levels of 25 defects, was repeated in HSE06 in a cell about twice as large, at one k-point. In gaps over 2 eV the levels moved by 0.3% of the gap on average, the relaxation energies by 1.5% of their mean and the barriers by 5% of theirs. In narrower gaps those were 1.3%, 7% and 27%, the last mostly in a few cases. Cross-sections typically moved under twofold, but at worst by over 10⁵ (in Ge). By the later, fuller set of those repeats, about one in nine distances between the minima, and one in seven Huang–Rhys factors, moved by 10% or more. Searching 26 crossings in all coordinates changed their barriers by about 20% of their mean, and lowered 5 by over 0.1 eV. In a small cell, VASP's HSE06 repeated 172 sums of the two relaxation energies to 0.3% of their mean in the wider gaps, and to 0.5% in the narrower. In one more it ended in another electronic state, and was 55% higher. A barrier that rests on an extended curve is rough. Searching 47 defects again, with three times the random moves, found a state that was over 0.1 eV lower at 5 of their 154 stable charges (3%), all in oxides.", "definitions": "Q is the mass-weighted distance along the straight line from the higher charge's minimum (x = 0) to the lower's (x = 1). A charge's relaxation energy is its energy at the other's structure above its own minimum. Its phonon energy is from the cell's curvature along Q about that minimum, and its Huang–Rhys factor counts the phonons in its relaxation. A barrier on the curves is the least classical energy at which the two states meet, with the carrier at its band's edge. Tunnelling or a crossing off the line can make a real activation energy far lower, and a repulsive centre's field adds to it. Marcus's is (released − λ)²/4λ, for the mean relaxation energy λ, where the two are within twofold. A capture is inverted if it releases more than the final charge's relaxation energy. Light's energies are vertical ones, between the level and that band's edge. They're given where they lie in the gap and both charges keep the carrier on the defect, and don't show that it glows. A width is at half height, for a Gaussian. It takes one vibration along the line for all those in the cell, and so is narrower than they would give wherever soft and stiff ones both take part. A cross-section is for direct capture by many phonons alone, into one final structure, and is the coefficient over √(3kT/m), with the density-of-states mass. It leaves out capture through excited or hydrogen-like states, other vibrations, Auger capture and light, so a real one can be far larger. The carrier is taken to be in its band, though many oxides trap holes by themselves. A host's atom between the sites, with an empty site beside it, has sometimes just swung aside by about 1 Å, with its bonds whole. A small v is a vacancy.", "band_gap_eV": {"HSE06": 8.11, "DD-r²SCAN": 10.15, "HISS": 9.45, "r²SCAN": 7.15}, "level_above_valence_band_eV": {"HSE06": 7.11, "DD-r²SCAN": 8.33, "HISS": 7.95, "r²SCAN": 6.33}, "distance_between_the_minima_u½Å": {"HSE06": 1.61, "DD-r²SCAN": 1.53, "HISS": 1.63, "r²SCAN": 1.57}, "longest_move_of_an_atom_Å": {"HSE06": 0.12, "DD-r²SCAN": 0.12, "HISS": 0.12, "r²SCAN": 0.12}, "part_of_each_relaxation_energy_from_ions_beyond_the_cell_eV": 0.39, "states": [{"charge": -1, "net_spin_μB": 1, "structure_in_HSE06": "One Re lies on a 6-fold site of Al, with 6 O at 2.07 to 2.13 Å and 1 Al at 2.59 Å.", "relaxation_energy_eV": {"HSE06": 1.2, "DD-r²SCAN": 1.25, "HISS": 1.24, "r²SCAN": 1.19}, "phonon_energy_meV": {"HSE06": 52, "DD-r²SCAN": 56, "HISS": 53, "r²SCAN": 53}, "Huang_Rhys_factor": {"HSE06": 19.0, "DD-r²SCAN": 19.0, "HISS": 20.0, "r²SCAN": 19.0}}, {"charge": -2, "net_spin_μB": 0, "structure_in_HSE06": "One Re lies on a 6-fold site of Al, with 6 O at 2.15 Å and 4 Al at 2.49 to 2.66 Å.", "relaxation_energy_eV": {"HSE06": 1.18, "DD-r²SCAN": 1.21, "HISS": 1.24, "r²SCAN": 1.12}, "phonon_energy_meV": {"HSE06": 51, "DD-r²SCAN": 54, "HISS": 52, "r²SCAN": 50}, "Huang_Rhys_factor": {"HSE06": 19.0, "DD-r²SCAN": 19.0, "HISS": 20.0, "r²SCAN": 18.0}}], "electron_capture": {"reaction": "Re_Al(-1) + e⁻ → Re_Al(-2)", "centre": "repulsive", "energy_released_eV": {"HSE06": 1.0, "DD-r²SCAN": 1.82, "HISS": 1.49, "r²SCAN": 0.82}, "barrier_on_the_curves_eV": {"HSE06": 0.01, "DD-r²SCAN": 0.08, "HISS": 0.01, "r²SCAN": 0.02}, "Marcus's_barrier_eV": {"HSE06": 0.01, "DD-r²SCAN": 0.07, "HISS": 0.01, "r²SCAN": 0.02}, "emitted_light_eV": {"DD-r²SCAN": 0.61, "HISS": 0.25}, "absorbed_light_that_frees_the_carrier_eV": {"HSE06": 2.2, "DD-r²SCAN": 3.07, "HISS": 2.74, "r²SCAN": 2.01}, "doubts_on_the_cross_section": "The coupling is that of one of several orbitals of nearly the same energy, so the carrier's own may differ.", "direct_multiphonon_cross_section_at_300_K_cm²": {"HSE06": 1.1e-18, "DD-r²SCAN": 2.6e-19, "HISS": 1.1e-18, "r²SCAN": 7e-19}, "its_range_among_the_hybrids_in_decades": 0.6, "in_HSE06": {"coupling_eV_per_u½Å": 0.0067, "coupling_taken_at": "Re_Al(-2)", "Sommerfeld_factor_at_300_K": 0.011, "coefficient_at_300_K_cm³_per_s": 2e-11, "cross_section_cm²": {"150 K": 3.1e-19, "450 K": 1.7e-18}, "its_activation_energy_near_300_K_eV": 0.04}}, "hole_capture": {"reaction": "Re_Al(-2) + h⁺ → Re_Al(-1)", "centre": "attractive", "energy_released_eV": {"HSE06": 7.11, "DD-r²SCAN": 8.33, "HISS": 7.95, "r²SCAN": 6.33}, "barrier_rests_on_an_extended_curve_in": "HSE06, DD-r²SCAN, HISS and r²SCAN", "barrier_on_the_curves_eV": {"HSE06": "over 2.5", "DD-r²SCAN": "over 2.5", "HISS": "over 2.5", "r²SCAN": "over 2.5"}, "Marcus's_barrier_eV": {"HSE06": "over 2.5", "DD-r²SCAN": "over 2.5", "HISS": "over 2.5", "r²SCAN": "over 2.5"}, "emitted_light_eV": {"HSE06": 5.91, "DD-r²SCAN": 7.07, "HISS": 6.71, "r²SCAN": 5.14}, "its_width_at_0_K_eV": {"HSE06": 0.68, "DD-r²SCAN": 0.71, "HISS": 0.69, "r²SCAN": 0.69}, "absorbed_light_that_frees_the_carrier_eV": {"DD-r²SCAN": 9.54, "HISS": 9.19}, "doubts_on_the_cross_section": "In HSE06 the capture releases over three times its relaxation energy, where one vibration gives far too little, and other routes usually take over. An attractive centre often captures much faster through its hydrogen-like states.", "direct_multiphonon_cross_section_at_300_K_cm²": {"HSE06": "under 1e-24", "DD-r²SCAN": "under 1e-24", "HISS": "under 1e-24", "r²SCAN": "under 1e-24"}, "in_HSE06": {"coupling_eV_per_u½Å": 0.018, "coupling_taken_at": "Re_Al(-1)", "Sommerfeld_factor_at_300_K": 31.0}}, "agreement_between_methods": {"the_level_lies": {"in the gap's upper half": "HSE06, DD-r²SCAN, HISS and r²SCAN"}, "the_lower_barrier_on_the_curves_is": {"the electron's": "HSE06, DD-r²SCAN, HISS and r²SCAN"}, "the_electron's_capture_is": {"not inverted": "HSE06 and r²SCAN", "inverted": "DD-r²SCAN and HISS"}, "the_hole's_capture_is": {"inverted": "HSE06, DD-r²SCAN, HISS and r²SCAN"}, "range_of_λ_among_the_hybrids_as_percent_of_its_mean": 4}, "atoms_in_HSE06": {"orbital_that_takes_the_carrier": "By Löwdin's projections at x = 0.5 and one k-point, which can make like atoms differ, it has 87% on Re1 (mostly d), and 0% on the half of the atoms that is furthest from the defect.", "bonds_and_near_distances_that_change_most_Å_from_-1_to_-2": ["Al2–O8 1.990 → 2.087", "O1–Re1 2.073 → 2.154", "Al2–O9 1.867 → 1.943", "O7–Al1 2.012 → 2.087", "O3–Re1 2.084 → 2.154", "O2–Re1 2.079 → 2.147"], "columns": "atom | place at x = 0, in Å from the defect's middle | move to x = 1, in Å | moments at x = 0 and 1, in μB | Bader charges likewise", "nearest_atoms": ["Re1 | 0.00 0.00 0.00 | 0.02 -0.03 -0.06 | 0.78 0.00 | 1.22 0.61", "O1 | -0.80 1.62 1.00 | 0.01 0.02 0.03 | 0.04 0.00 | -1.64 -1.67", "O2 | -1.56 -0.06 -1.38 | -0.06 0.01 -0.08 | 0.04 0.00 | -1.63 -1.66", "O3 | 1.83 -0.16 0.97 | 0.04 0.01 0.06 | 0.04 0.00 | -1.63 -1.67", "O4 | 0.83 -1.37 -1.35 | 0.03 -0.06 -0.10 | 0.03 0.00 | -1.63 -1.66", "O5 | -1.02 -1.56 1.01 | 0.01 0.00 0.02 | 0.00 0.00 | -1.65 -1.67", "O6 | 0.80 1.38 -1.41 | 0.02 0.03 -0.04 | 0.00 0.00 | -1.64 -1.66", "Al1 | -2.34 -1.39 -0.37 | 0.07 0.05 -0.01 | 0.01 0.00 | 2.59 2.59", "Al2 | 2.41 -1.40 -0.39 | -0.10 0.05 0.01 | 0.01 0.00 | 2.59 2.59", "O7 | -3.15 -2.70 0.93 | 0.00 0.00 0.01 | 0.00 0.00 | -1.72 -1.72", "O8 | 3.90 -1.43 0.92 | 0.01 -0.01 0.02 | 0.00 0.00 | -1.72 -1.72", "O9 | 3.14 -2.90 -1.24 | -0.01 0.01 0.01 | 0.00 0.00 | -1.73 -1.73"]}, "curves_in_HSE06": {"columns": "x | Q in u½Å | the cell's energy in eV above its own minimum, of Re_Al(-1) | of Re_Al(-2). Brackets mark a point that the curve leaves out, as one charge's electrons are changing their state there or before it, and a dash one that wasn't obtained.", "points": ["-1.72 | -2.78 | 2.601 | (5.009)", "-1.27 | -2.04 | 1.401 | (3.680)", "-0.83 | -1.34 | 0.602 | 2.541", "-0.41 | -0.66 | 0.143 | 1.541", "0.00 | 0.00 | 0.000 | 0.786", "0.25 | 0.40 | 0.053 | 0.445", "0.50 | 0.81 | 0.209 | 0.199", "0.75 | 1.21 | 0.462 | 0.050", "1.00 | 1.61 | 0.809 | 0.000", "1.42 | 2.29 | 1.617 | 0.143", "1.86 | 3.00 | (2.727) | 0.603", "2.31 | 3.72 | – | 1.404", "2.77 | 4.47 | – | 2.605"]}, "host_crystal": {"primitive_cell_Å": ["-4.7596 0.0000 0.0000", "2.3798 -4.1219 0.0000", "-2.3798 1.3740 4.3321"], "supercell_matrix": [[-2, -3, -1], [0, 2, -1], [3, 0, -1]], "nearest_image_Å": 12.7, "means_over_directions_in_r²SCAN": {"optical_permittivity": 3.1, "static_permittivity": 10.1, "mean_longitudinal_optical_phonon_meV": 108}, "masses_of_one_band_and_valley_in_HSE06": {"electron": {"density_of_states": 0.38, "harmonic_mean": 0.38}, "hole": {"density_of_states": 2.1, "harmonic_mean": 0.9}}}, "run_times": ["HSE06 relaxation and search for lower electronic states in our DFT code, 3 runs (190 atoms): 19 to 65 s each on one H100.", "HSE06 in our DFT code: both charges' relaxations, the points of both curves, and the searches for lower electronic states (190 atoms): 221 s on one H100.", "HSE06 relaxation of the perfect supercell, and band edges in the primitive cell, in our DFT code (190 atoms): 22 s on one H200.", "HSE06 electron–phonon couplings with the band edges in our DFT code (190 atoms): 137 s on one H100.", "DD-r²SCAN in our DFT code: both charges' relaxations, the points of both curves, and the searches for lower electronic states (190 atoms): 352 s on one H100.", "DD-r²SCAN relaxation of the perfect supercell, and band edges in the primitive cell, in our DFT code (190 atoms): 14 s on one H200.", "HISS in our DFT code: both charges' relaxations, the points of both curves, and the searches for lower electronic states (190 atoms): 316 s on one H100.", "HISS relaxation of the perfect supercell, and band edges in the primitive cell, in our DFT code (190 atoms): 28 s on one H200.", "r²SCAN in our DFT code: both charges' relaxations, the points of both curves, and the searches for lower electronic states (190 atoms): 1,117 s on 32 vCPUs (AMD EPYC 9755).", "r²SCAN relaxation of the perfect supercell, and band edges in the primitive cell, in our DFT code (190 atoms): 12 s on 32 vCPUs (AMD EPYC)."]}